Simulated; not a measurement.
{"material": "Ba₀.₅Ca₀.₅SnO₃/KTa₀.₇₅Sb₀.₂₅O₃ on KTa₀.₇₅Sb₀.₂₅O₃(001)", "family": "junctions of perovskite oxides", "design": {"substrate": "KTa0.75Sb0.25O3", "face": "001", "first": "Ba0.5Ca0.5SnO3", "second": "KTa0.75Sb0.25O3"}, "junction": "Ba₀.₅Ca₀.₅SnO₃/KTa₀.₇₅Sb₀.₂₅O₃ on KTa₀.₇₅Sb₀.₂₅O₃(001)", "structure": "perovskite", "substrate": "KTa₀.₇₅Sb₀.₂₅O₃", "face": "(001)", "method": {"program": "dft", "version": "0.2.0 for most permittivities and relaxations of superlattices", "settings": "PAW at 520 eV. Each layer is relaxed in r²SCAN as a strained bulk crystal. Its band edges are those of a dielectric-dependent hybrid, which is PBE0 with its share of exact exchange set once to the inverse of the layer's electronic permittivity in r²SCAN. r²SCAN adds the shifts from a finer k-mesh and from spin–orbit coupling. The potentials at the atoms of an r²SCAN superlattice line up the two layers, whose middles are held while the interfaces relax, and the barriers are the mean of its two interfaces'."}, "check_against_measurements": {"summary": "The barrier for holes was compared with five measured junctions (Schafranek et al., 2011; Treske et al., 2015; Baniecki et al., 2017; Kim et al., 2019; Hoffmann et al., 2026), which are too few for a verdict. Two of the five are photoemission values that their authors think 0.3 and 0.4 eV too small, and two more junctions were left out since laboratories disagree. Its mean error was 0.58 eV in a value, more than the measured values' mean size of 0.34 eV, and 0.43 eV in a change between two junctions, which beats predicting no change (0.73 eV) only through one of the five. Two barriers calculated as 1.1 eV were measured as 0.16 and 0.30 eV, and one calculated as −0.54 eV as 0.15 eV. HSE06, which hadn't been chosen beforehand, did better on the same five, with 0.37 eV in a value and 0.16 eV in a change. The barrier for electrons did worse than predicting no change, with a mean error of 1.2 eV on six junctions, whose values were derived from valence offsets and gaps, or from tunnelling fits that their authors call underestimates (Kim et al., 2017 and 2019; Cho et al., 2021). Alloys and the gaps are unchecked.", "properties": {"barrier for holes": {"bar": "missed, with too few cases, an error in a change of 0.43 eV, against a bar of 0.35 and 0.73 for predicting no change, and an error in a value of 0.58 eV, against a bar of 0.17", "least_change_taken_as_resolved": "0.75 eV"}}, "failed": {"barrier for electrons": "an error in a change of 0.83 eV, against a bar of 0.13 and 0.27 for predicting no change"}}, "warnings": "An alloy is one small ordered cell, the interfaces are undoped, and the atoms don't vibrate. Whether a layer could be grown, or would relax its strain, separate or take another structure, is untested. Each bulk layer keeps a centre of inversion, so a ferroelectric is calculated unpolarised. The superlattice's free planes can polarise. In five junctions with a titanate, barring their moves in the plane changed the r²SCAN line-up by up to 0.05 eV. Relaxed in the DFT code's r²SCAN, eleven alloys' lattice constants lay from 0.1% below to 0.8% above the interpolated ones, so an alloy's strains can be out by that much. Two B cations in equal amounts are in rock-salt order, whose gap may be far from a random alloy's. The layers share an AO plane at one interface and a BO₂ plane at the other, and the barriers are the mean of the two. Those planes leave no charge even where the cations' valences differ, so any electron gas is left out.", "definitions": "The barrier for electrons is the second layer's conduction edge less the first's, and that for holes is the first's valence edge less the second's. Of the four methods, the last is the result, and the only one that the check against measurements speaks of. The substrate only sets the lattice in the plane. Strain is positive under tension, against a lattice that in an alloy is interpolated linearly between calculated ones.", "barriers_from_the_first_layer_into_the_second_eV": {"r²SCAN": {"electrons": 0.165, "holes": -0.118}, "HSE06": {"electrons": 0.292, "holes": -0.204}, "dielectric-dependent hybrid": {"electrons": 0.259, "holes": -0.334}, "that hybrid with spin–orbit coupling": {"electrons": 0.214, "holes": -0.327}}, "calculated_alignment": "staggered (type II)", "layers": [{"material": "Ba₀.₅Ca₀.₅SnO₃", "is_an_ordered_model_of_an_alloy": true, "strains_along_the_cell_vectors_in_the_plane_percent": [-1.45, -1.45], "principal_strains_in_the_plane_percent": [-1.45, -1.45], "strain_along_the_growth_percent": 2.14, "mean_bonds_A": {"Sn–O": 2.058}, "mean_B_O_B_angles_degrees": {"in the plane": 157.0, "across the plane": 159.0}, "electronic_permittivity_r2scan": 4.11, "share_of_exact_exchange": 0.243, "orbitals_of_the_edges_r2scan": {"valence": {"O 2p": 0.981, "Ba 5p": 0.016}, "conduction": {"O 2s": 0.241, "O 2p": 0.192, "Sn 5s": 0.47, "Ba 5s": 0.006, "Ba 6s": 0.049, "Ca 4s": 0.04}}, "gap_eV": {"r²SCAN": 2.661, "HSE06": 3.579, "dielectric-dependent hybrid": 4.235, "that hybrid with spin–orbit coupling": 4.237}, "structure_before_relaxing_A": {"symbols": ["O", "O", "O", "O", "O", "O", "O", "O", "O", "O", "O", "O", "Sn", "Sn", "Sn", "Sn", "Ba", "Ca", "Ba", "Ca"], "cell": [[5.634, 0.0, 0.0], [0.0, 5.634, 0.0], [0.0, 0.0, 8.157265]], "positions": [[1.26765, 1.54935, -0.203908], [4.08465, 1.26765, 0.203908], [1.54935, 4.36635, -0.203908], [4.36635, 4.08465, 0.203908], [0.281733, 0.0, 2.039316], [2.535267, 2.817, 2.039316], [1.26765, 1.54935, 4.28254], [4.08465, 1.26765, 3.874724], [1.54935, 4.36635, 4.28254], [4.36635, 4.08465, 3.874724], [-0.281733, 0.0, 6.117948], [3.098733, 2.817, 6.117948], [0.0, 0.0, 0.0], [2.817, 2.817, 0.0], [0.0, 0.0, 4.078632], [2.817, 2.817, 4.078632], [2.817, 0.0, 2.039316], [0.0, 2.817, 2.039316], [2.817, 0.0, 6.117948], [0.0, 2.817, 6.117948]]}, "structure_after_relaxing_A": {"symbols": ["O", "O", "O", "O", "O", "O", "O", "O", "O", "O", "O", "O", "Sn", "Sn", "Sn", "Sn", "Ba", "Ca", "Ba", "Ca"], "cell": [[5.634, 0.0, 0.0], [0.0, 5.634, 0.0], [0.0, 0.0, 8.259019]], "positions": [[1.140809, 1.676189, 7.893275], [4.021767, 1.204791, 0.001467], [1.612233, 4.429209, 8.257553], [4.493191, 3.957811, 0.365744], [0.156003, 0.349304, 2.064755], [2.466111, 2.662458, 2.064755], [1.140809, 1.676189, 4.495254], [4.021767, 1.204791, 4.128043], [1.612233, 4.429209, 4.130976], [4.493191, 3.957811, 3.763765], [5.477997, -0.349304, 6.194264], [3.167889, 2.971542, 6.194264], [-0.0, 0.0, 0.0], [2.817, 2.817, 0.0], [-0.0, 0.0, 4.12951], [2.817, 2.817, 4.12951], [2.883208, -0.066933, 2.064755], [0.081537, 2.733927, 2.064755], [2.750792, 0.066933, 6.194264], [-0.081537, 2.900073, 6.194264]]}}, {"material": "KTa₀.₇₅Sb₀.₂₅O₃", "is_an_ordered_model_of_an_alloy": true, "strains_along_the_cell_vectors_in_the_plane_percent": [0.0, 0.0], "principal_strains_in_the_plane_percent": [0.0, 0.0], "strain_along_the_growth_percent": -0.05, "mean_bonds_A": {"Ta–O": 1.991, "Sb–O": 1.992}, "mean_B_O_B_angles_degrees": {"in the plane": 180.0, "across the plane": 180.0}, "electronic_permittivity_r2scan": 4.53, "share_of_exact_exchange": 0.221, "orbitals_of_the_edges_r2scan": {"valence": {"O 2p": 1.0}, "conduction": {"Ta 5d": 1.0}}, "gap_eV": {"r²SCAN": 2.707, "HSE06": 3.668, "dielectric-dependent hybrid": 4.161, "that hybrid with spin–orbit coupling": 4.124}, "structure_before_relaxing_A": {"symbols": ["O", "O", "O", "O", "O", "O", "O", "O", "O", "O", "O", "O", "Ta", "Ta", "Ta", "Sb", "K", "K", "K", "K"], "cell": [[5.634, 0.0, 0.0], [0.0, 5.634, 0.0], [0.0, 0.0, 7.967]], "positions": [[1.26765, 1.54935, -0.199192], [4.08465, 1.26765, 0.199192], [1.54935, 4.36635, -0.199192], [4.36635, 4.08465, 0.199192], [0.281676, 0.0, 1.99175], [2.535324, 2.817, 1.99175], [1.26765, 1.54935, 4.182692], [4.08465, 1.26765, 3.784308], [1.54935, 4.36635, 4.182692], [4.36635, 4.08465, 3.784308], [-0.281676, 0.0, 5.97525], [3.098676, 2.817, 5.97525], [0.0, 0.0, 0.0], [2.817, 2.817, 0.0], [0.0, 0.0, 3.9835], [2.817, 2.817, 3.9835], [2.817, 0.0, 1.99175], [0.0, 2.817, 1.99175], [2.817, 0.0, 5.97525], [0.0, 2.817, 5.97525]]}, "structure_after_relaxing_A": {"symbols": ["O", "O", "O", "O", "O", "O", "O", "O", "O", "O", "O", "O", "Ta", "Ta", "Ta", "Sb", "K", "K", "K", "K"], "cell": [[5.634, 0.0, 0.0], [0.0, 5.634, 0.0], [0.000251, 0.000479, 7.963055]], "positions": [[1.408813, 1.409122, 7.963027], [4.2254, 1.408606, 3.8e-05], [1.408851, 4.225873, 7.963017], [4.225438, 4.225358, 2.8e-05], [8.2e-05, 6.5e-05, 1.990797], [2.81701, 2.817059, 1.989748], [1.408006, 1.408068, 3.981541], [4.226302, 1.408123, 3.98153], [1.407949, 4.226356, 3.981525], [4.226245, 4.226411, 3.981514], [5.634169, 0.000414, 5.972259], [2.817241, 2.81742, 5.973307], [0.0, 0.0, 0.0], [2.817, 2.817, 0.0], [0.000125, 0.00024, 3.981528], [2.817125, 2.81724, 3.981528], [2.817045, 8.1e-05, 1.988416], [3.1e-05, 2.817086, 1.988446], [2.817206, 0.000398, 5.974639], [0.00022, 2.817394, 5.974609]]}}], "superlattice": {"thicknesses_A": {"Ba₀.₅Ca₀.₅SnO₃": 22.7, "KTa₀.₇₅Sb₀.₂₅O₃": 25.9}, "atoms_held": [1, 3, 6, 8, 11, 14, 17, 20, 23, 26, 29, 31, 34, 36, 39, 42, 45, 48, 51, 53, 56, 59, 63, 66, 70, 73, 76, 79, 82, 85, 89, 92, 95, 98, 102, 105, 108, 111, 115, 118], "structure_before_relaxing_A": {"symbols": ["O", "O", "O", "O", "O", "O", "O", "O", "O", "O", "O", "O", "O", "O", "O", "O", "O", "O", "O", "O", "O", "O", "O", "O", "O", "O", "O", "O", "O", "O", "O", "O", "O", "Sn", "Sn", "Sn", "Sn", "Sn", "Sn", "Sn", "Sn", "Sn", "Sn", "Sn", "Ba", "Ba", "Ba", "Ca", "Ca", "Ca", "Ba", "Ba", "Ca", "Ca", "Ca", "O", "O", "O", "O", "O", "O", "O", "O", "O", "O", "O", "O", "O", "O", "O", "O", "O", "O", "O", "O", "O", "O", "O", "O", "O", "O", "O", "O", "O", "O", "O", "O", "O", "O", "O", "O", "O", "O", "O", "Ta", "Ta", "Ta", "Ta", "Ta", "Ta", "Ta", "Ta", "Ta", "Ta", "Sb", "Sb", "Sb", "K", "K", "K", "K", "K", "K", "K", "K", "K", "K", "K", "K", "K"], "cell": [[5.634, 0.0, 0.0], [0.0, 5.634, 0.0], [0.000816, 0.001557, 48.592231]], "positions": [[1.141625, 1.677746, 48.226487], [1.140809, 1.676189, 7.893275], [1.140809, 1.676189, 16.152294], [4.021767, 1.204791, 8.260486], [4.021767, 1.204791, 16.519505], [1.613049, 4.430766, 48.590765], [1.612233, 4.429209, 8.257553], [1.612233, 4.429209, 16.516572], [4.493191, 3.957811, 8.624763], [4.493191, 3.957811, 16.883782], [0.156003, 0.349304, 2.064755], [0.156003, 0.349304, 10.323774], [0.156003, 0.349304, 18.582793], [2.466111, 2.662458, 2.064755], [2.466111, 2.662458, 10.323774], [2.466111, 2.662458, 18.582793], [1.140809, 1.676189, 4.495254], [1.140809, 1.676189, 12.754273], [1.140809, 1.676189, 21.013292], [4.021767, 1.204791, 4.128043], [4.021767, 1.204791, 12.387062], [4.021767, 1.204791, 20.646081], [1.612233, 4.429209, 4.130976], [1.612233, 4.429209, 12.389995], [1.612233, 4.429209, 20.649014], [4.493191, 3.957811, 3.763765], [4.493191, 3.957811, 12.022784], [4.493191, 3.957811, 20.281803], [5.477997, 5.284696, 6.194264], [5.477997, 5.284696, 14.453283], [3.167889, 2.971542, 6.194264], [3.167889, 2.971542, 14.453283], [3.167889, 2.971542, 22.712302], [0.0, 0.0, -0.0], [5.634, 5.634, 8.259019], [5.634, 5.634, 16.518038], [2.817, 2.817, 8.259019], [2.817, 2.817, 16.518038], [5.634, 5.634, 4.12951], [5.634, 5.634, 12.388529], [5.634, 5.634, 20.647548], [2.817, 2.817, 4.12951], [2.817, 2.817, 12.388529], [2.817, 2.817, 20.647548], [2.883208, 5.567067, 2.064755], [2.883208, 5.567067, 10.323774], [2.883208, 5.567067, 18.582793], [0.081537, 2.733927, 2.064755], [0.081537, 2.733927, 10.323774], [0.081537, 2.733927, 18.582793], [2.750792, 0.066933, 6.194264], [2.750792, 0.066933, 14.453283], [5.552463, 2.900073, 6.194264], [5.552463, 2.900073, 14.453283], [5.552463, 2.900073, 22.712302], [1.408625, 1.408763, 24.703038], [1.408876, 1.409242, 32.666093], [1.409127, 1.409721, 40.629148], [4.225463, 1.408726, 24.703104], [4.225714, 1.409205, 32.666159], [4.225965, 1.409684, 40.629214], [4.2254, 1.408606, 3.8e-05], [1.408663, 4.225514, 24.703028], [1.408914, 4.225993, 32.666083], [1.409165, 4.226472, 40.629138], [4.225501, 4.225478, 24.703094], [4.225752, 4.225957, 32.666149], [4.226003, 4.226436, 40.629204], [4.225438, 4.225358, 2.8e-05], [5.634145, 5.634185, 26.693863], [5.634396, 5.634664, 34.656918], [5.634647, 5.635143, 42.619973], [2.817073, 2.817179, 26.692814], [2.817324, 2.817658, 34.655869], [2.817575, 2.818137, 42.618924], [1.408069, 1.408188, 28.684607], [1.40832, 1.408667, 36.647662], [1.408571, 1.409146, 44.610717], [4.226365, 1.408243, 28.684596], [4.226616, 1.408722, 36.647651], [4.226867, 1.409201, 44.610706], [1.408012, 4.226476, 28.684591], [1.408263, 4.226955, 36.647646], [1.408514, 4.227434, 44.610701], [4.226308, 4.226531, 28.68458], [4.226559, 4.22701, 36.647635], [4.22681, 4.227489, 44.61069], [5.633981, 5.634055, 22.71227], [5.634232, 5.634534, 30.675325], [5.634483, 5.635013, 38.63838], [5.634734, 5.635492, 46.601435], [2.817304, 2.81754, 30.676373], [2.817555, 2.818019, 38.639428], [2.817806, 2.818498, 46.602483], [5.634063, 5.63412, 24.703066], [5.634314, 5.634599, 32.666121], [5.634565, 5.635078, 40.629176], [2.817063, 2.81712, 24.703066], [2.817314, 2.817599, 32.666121], [2.817565, 2.818078, 40.629176], [2.817, 2.817, -0.0], [5.634188, 5.63436, 28.684594], [5.634439, 5.634839, 36.647649], [5.63469, 5.635318, 44.610704], [2.817188, 2.81736, 28.684594], [2.817439, 2.817839, 36.647649], [2.81769, 2.818318, 44.610704], [2.817108, 5.634201, 26.691482], [2.817359, 5.63468, 34.654537], [2.81761, 5.635159, 42.617592], [5.634094, 2.817206, 26.691512], [5.634345, 2.817685, 34.654567], [5.634596, 2.818164, 42.617622], [2.817018, 5.634039, 22.71465], [2.817269, 5.634518, 30.677705], [2.81752, 5.634997, 38.64076], [2.817771, 5.635476, 46.603815], [5.634283, 2.817514, 30.677675], [5.634534, 2.817993, 38.64073], [0.000785, 2.818472, 46.603785]]}, "structure_after_relaxing_A": {"symbols": ["O", "O", "O", "O", "O", "O", "O", "O", "O", "O", "O", "O", "O", "O", "O", "O", "O", "O", "O", "O", "O", "O", "O", "O", "O", "O", "O", "O", "O", "O", "O", "O", "O", "Sn", "Sn", "Sn", "Sn", "Sn", "Sn", "Sn", "Sn", "Sn", "Sn", "Sn", "Ba", "Ba", "Ba", "Ca", "Ca", "Ca", "Ba", "Ba", "Ca", "Ca", "Ca", "O", "O", "O", "O", "O", "O", "O", "O", "O", "O", "O", "O", "O", "O", "O", "O", "O", "O", "O", "O", "O", "O", "O", "O", "O", "O", "O", "O", "O", "O", "O", "O", "O", "O", "O", "O", "O", "O", "O", "Ta", "Ta", "Ta", "Ta", "Ta", "Ta", "Ta", "Ta", "Ta", "Ta", "Sb", "Sb", "Sb", "K", "K", "K", "K", "K", "K", "K", "K", "K", "K", "K", "K", "K"], "cell": [[5.634, 0.0, 0.0], [0.0, 5.634, 0.0], [0.000816, 0.001557, 48.592231]], "positions": [[1.47781, 1.396159, 48.546235], [1.140809, 1.676189, 7.893275], [1.13284, 1.684458, 16.157449], [4.021767, 1.204791, 8.260486], [4.004744, 1.193495, 16.530181], [1.38121, 4.148655, 48.72763], [1.612233, 4.429209, 8.257553], [1.62388, 4.446886, 16.529965], [4.493191, 3.957811, 8.624763], [4.497756, 3.953646, 16.903966], [0.117671, 0.305124, 2.083963], [0.156003, 0.349304, 10.323774], [0.138767, 0.343652, 18.594586], [2.579788, 2.704754, 2.044854], [2.466111, 2.662458, 10.323774], [2.47357, 2.675837, 18.59287], [1.140828, 1.68326, 4.450685], [1.140809, 1.676189, 12.754273], [1.094363, 1.723121, 20.958995], [4.006387, 1.183789, 4.133255], [4.021767, 1.204791, 12.387062], [4.029577, 1.244417, 20.688141], [1.634579, 4.438836, 4.112724], [1.612233, 4.429209, 12.389995], [1.575935, 4.421801, 20.681387], [4.522716, 3.92903, 3.767101], [4.493191, 3.957811, 12.022784], [4.492767, 3.956349, 20.397781], [5.486656, 5.28327, 6.190791], [5.477997, 5.284696, 14.453283], [3.16772, 2.97113, 6.193634], [3.167889, 2.971542, 14.453283], [3.038837, 2.933816, 22.742982], [0.002975, -0.003144, 0.015064], [5.634, 5.634, 8.259019], [5.630362, 5.636151, 16.52713], [2.817, 2.817, 8.259019], [2.815349, 2.820805, 16.526775], [5.630277, 5.622767, 4.129701], [5.634, 5.634, 12.388529], [5.633816, 5.664276, 20.662862], [2.832687, 2.822305, 4.130399], [2.817, 2.817, 12.388529], [2.785034, 2.816874, 20.66089], [2.846738, 5.609024, 2.049716], [2.883208, 5.567067, 10.323774], [2.879936, 5.571575, 18.626479], [0.081532, 2.724481, 2.017539], [0.081537, 2.733927, 10.323774], [0.076779, 2.739714, 18.637738], [2.747159, 0.068727, 6.19457], [2.750792, 0.066933, 14.453283], [5.555401, 2.895261, 6.183754], [5.552463, 2.900073, 14.453283], [5.49909, 2.949069, 22.536547], [1.382057, 1.438355, 24.540448], [1.408876, 1.409242, 32.666093], [1.407924, 1.410927, 40.623507], [4.254625, 1.425903, 24.649741], [4.225714, 1.409205, 32.666159], [4.224407, 1.411056, 40.628535], [4.255928, 1.496779, 0.128395], [1.397307, 4.202385, 24.654154], [1.408914, 4.225993, 32.666083], [1.407866, 4.227496, 40.629008], [4.235257, 4.218194, 24.789868], [4.225752, 4.225957, 32.666149], [4.224354, 4.227447, 40.633796], [4.211242, 4.185057, 0.250145], [5.675937, 5.663035, 26.671107], [5.634396, 5.634664, 34.656918], [5.640261, 5.646638, 42.62273], [2.78574, 2.772504, 26.682249], [2.817324, 2.817658, 34.655869], [2.805805, 2.810184, 42.615336], [1.408648, 1.40381, 28.698012], [1.40832, 1.408667, 36.647662], [1.410458, 1.417558, 44.643395], [4.228605, 1.402579, 28.673243], [4.226616, 1.408722, 36.647651], [4.219734, 1.416671, 44.614521], [1.409357, 4.223852, 28.672428], [1.408263, 4.226955, 36.647646], [1.412112, 4.229845, 44.612475], [4.227916, 4.224897, 28.64984], [4.226559, 4.22701, 36.647635], [4.222138, 4.226575, 44.57931], [5.519137, 5.402171, 22.732529], [5.630708, 5.626964, 30.667488], [5.634483, 5.635013, 38.63838], [5.58618, 5.597933, 46.575135], [2.824562, 2.821754, 30.669521], [2.817555, 2.818019, 38.639428], [2.857743, 2.87521, 46.617837], [5.602358, 5.649798, 24.673483], [5.634314, 5.634599, 32.666121], [5.63398, 5.636668, 40.636467], [2.801113, 2.849098, 24.674591], [2.817314, 2.817599, 32.666121], [2.815867, 2.818402, 40.627403], [2.804504, 2.796974, -0.003186], [5.639736, 5.634109, 28.676022], [5.634439, 5.634839, 36.647649], [5.627643, 5.634413, 44.628045], [2.817942, 2.812059, 28.674315], [2.817439, 2.817839, 36.647649], [2.817047, 2.82418, 44.6016], [2.813011, 5.635839, 26.683562], [2.817359, 5.63468, 34.654537], [2.814204, 5.638365, 42.616984], [5.631916, 2.817986, 26.688208], [5.634345, 2.817685, 34.654567], [5.633538, 2.819397, 42.618079], [2.771712, 5.677897, 22.688457], [2.819645, 5.631777, 30.673228], [2.81752, 5.634997, 38.64076], [2.814244, 5.636761, 46.593706], [5.634559, 2.816957, 30.673082], [5.634534, 2.817993, 38.64073], [0.001817, 2.815519, 46.60981]]}}, "run_times": ["r²SCAN relaxation of a strained layer in the DFT code, 4 runs (20 atoms): 26 to 75 s each on 16 vCPUs (AMD EPYC, Intel Xeon).", "r²SCAN bands and permittivity of a strained layer in the DFT code (20 atoms): 204 s on 16 vCPUs (Intel Xeon).", "r²SCAN, HSE06, dielectric-dependent hybrid and spin–orbit levels of a strained layer in the DFT code, 2 runs (20 atoms): 132 to 179 s each on 16 vCPUs (AMD EPYC, Intel Xeon).", "r²SCAN bands and permittivity of a strained layer in the DFT code (20 atoms): 357 s on 16 vCPUs (AMD EPYC).", "r²SCAN relaxation of the superlattice (120 atoms): 504 s on 16 vCPUs (Intel Xeon)."]}